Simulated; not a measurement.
{"formula": "KCa3SbO6", "space_group": "R-3c", "property": "refractive index and optical absorption", "method": {"name": "r²SCAN by independent particles, moved to HSE06's gap, without excitons, local fields, phonons or spin–orbit coupling", "program": "dft", "known_error": "In our tests on 54 crystals with direct gaps over 1.2 eV, it missed the refractive index measured below the gap by 3% on average, while Abbe numbers were about a quarter too high, and absorption near the edge was often only half the measured."}, "notes": ["If p, d or f levels of Sb form a band edge, spin–orbit coupling mixes them, which can brighten a weak or forbidden transition, though not one that parity forbids, and can shrink the spread between polarisations.", "The remaining notes are on the crystal's structure and ground state.", "The gap in r²SCAN is typically 20 to 30% too narrow, by our tests."], "values": {"refractive_index_at_long_wavelengths": 1.83, "electronic_permittivity": 3.35, "refractive_index_at_589_nm": 1.86, "refractive_index_at_589_nm_by_polarisation": {"across c": 1.87, "along c": 1.84}, "birefringence_at_long_wavelengths": 0.022, "birefringence_at_589_nm": 0.024, "abbe_number": 42, "onset_of_direct_absorption_at_1_per_μm_eV": 5.11, "onset_above_band_gap_eV": 0.31, "onset_of_direct_absorption_at_10_per_μm_eV": 5.89, "direct_absorption_at_589_nm_per_μm": 0, "efficiency_of_an_ideal_solar_cell_0.5_μm_thick_by_direct_absorption_percent": 0.0}, "structure": {"cell": {"a": 9.339, "c": 11.984}, "sites": [["K", "6a", 0, 0, 0.25], ["Ca", "18e", 0.3494, 0, 0.25], ["Sb", "6b", 0, 0, 0], ["O", "36f", 0.0403, 0.1975, 0.4087]], "relaxed_in": "r²SCAN", "starting_structure": "a guess, made by putting other elements into a known structure and scaling its cell"}, "ground_state": {"method": "r²SCAN", "program": "dft", "energy_above_hull_meV_per_atom": 82, "magnetic_order": "none"}, "notes_on_the_results": {"notes": ["Every transition is moved up by 1.01 eV, which makes the least direct gap 4.93 eV, as in HSE06. The band gap in HSE06 is 4.80 eV, and without phonons nothing is absorbed between the two.", "The transition across r²SCAN's least direct gap, at Γ, is forbidden or nearly so: its Kane energy 2|p|²/m is under 0.01 eV. The first transition at that point whose mean Kane energy is 1 eV or more lies 0.08 eV higher.", "Some polarisation reaches 1 per μm at 5.04 eV, and at 5.13 eV all of them do, a spread of 0.09 eV. By axis, it is first reached at 5.13 eV across c and 5.04 eV along c.", "Up to 12 eV, the mean ε₂, smoothed by 0.1 eV, has a peak of 5.5 at 10.0 eV.", "The onsets share the error of HSE06's gap. In our tests on crystals other than halides to which it gave 4 to 6 eV, HSE06 missed 14 measured band gaps by 0.4 eV on average, nearly always too narrow, and 28 edges of absorption by as much, either way."]}, "run_times": {"this_property": ["HSE06 single point with band energies (22 atoms, 3×3×3 k-mesh, bands at 4 k-points): 16 s on 16 vCPUs (AMD EPYC).", "r²SCAN single point with independent-particle optics (22 atoms, 54 k-points, 186 bands, k·p interpolation between the k-points): 52 s on 4 vCPUs (AMD EPYC).", "r²SCAN single point with independent-particle optics (22 atoms, 54 k-points, 1 k-point for the optics, 68 empty bands): 15 s on 4 vCPUs (AMD EPYC).", "Together these used 8.7 vCPU-minutes."]}}